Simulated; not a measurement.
{"formula": "Pt2CuZn6", "space_group": "C2/m", "property": "Bader charges", "method": {"name": "r²SCAN, with Bader's analysis of the density", "program": "our DFT code", "known_error": "In our tests on over 100 crystals, our DFT code's and VASP's mean charges of an element differed by 0.01 e in the median, and by about 0.3 e at most, in perchlorates, where our DFT code's match a calculation with all the electrons."}, "notes": ["Sites are numbered by element in the order of the structure's list, and are given only where an element's atoms differ by 0.05 e or more.", "A Bader charge is not an oxidation state: in a salt it's usually smaller, and in an alloy it also counts how the atoms share the space.", "Our own script averages the atoms' charges, and gives any maximum of the density on a bond between two like atoms of a non-metal or metalloid to those atoms.", "Electrons between the atoms, as in an electride, count as an atom's unless the density has a maximum there.", "The values leave out spin–orbit coupling."], "values": {"mean_charges_e": {"Pt": -1.07, "Cu": 0.13, "Zn": 0.33}, "charges_of_unlike_sites_e": {"Zn1": 0.3, "Zn2": 0.29, "Zn3": 0.42}, "mean_basin_volumes_Å3": {"Pt": 19.9, "Cu": 11.7, "Zn": 12.0}}, "structure": {"cell": {"a": 8.587, "b": 3.764, "c": 8.073, "beta": 108.84}, "sites": [["Pt", "4i", 0.3309, 0, 0.7757], ["Cu", "2a", 0, 0, 0], ["Zn", "4i", -0.0004, 0, 0.6738], ["Zn", "4i", 0.3338, 0, 0.4417], ["Zn", "4i", 0.335, 0, 0.1062]], "relaxed_in": "r²SCAN", "starting_structure": "a calculated one from the Alexandria database"}, "ground_state": {"method": "r²SCAN", "program": "our DFT code", "energy_above_hull_meV_per_atom": 27, "magnetic_order": "none"}, "run_times": {"this_property": ["Our DFT code, r²SCAN single point with Bader charges (9 atoms, 735 k-points): 19 s on 16 vCPUs (AMD EPYC)."]}}